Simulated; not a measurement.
{"formula": "In7GaP8", "space_group": "F-43m", "property": "point defect", "of": {"defect": "Sn on In's site", "site": ["In", "4a", 0, 0, 0]}, "method": {"name": "r²SCAN+rVV10 supercell at one k-point, searched from several starting structures in PBEsol, corrected for its size, and set against HSE06's band edges", "program": "VASP 6.6.1, with our DFT code for the band edges and the permittivity, and pydefect 0.10.1 for the correction", "known_error": "Twenty donors' levels were 0.15 eV from measured ones on average, but the seven deeper than 0.1 eV were 0.4 off and the worst 1.4; formation energies were 0.5 eV off for Schottky and Frenkel pairs, nearly all in halides, and a like calculation of neutral oxygen vacancies was 0.8 eV off."}, "notes": ["Charges from +1 to −1 were calculated, in a supercell of 64 atoms whose images lie 11.7 Å apart. There, at one mean-value k-point, away from Γ, VASP relaxed eleven defect structures with PBEsol, and then, with r²SCAN+rVV10, the best at each charge that the defect held. A relaxation stops, often at its first step in the second functional, once it is predicted to gain under 4 meV more in the first or 8 meV in the second, and that gain is counted. One that runs out of steps may have up to 50 meV left. The size correction (after Kumagai and Oba) uses a static permittivity of 12.5. Of two sites it is on the one that is lowest at a charge of +1, by 0.08 eV in PBEsol. Its other charges were started only there, and on another site its levels may differ.", "A DX centre isn't ruled out, since the search has missed that deep state of charge −1 in other such donors. Only the nearest neighbours are listed, so longer bonds may be left out."], "caution": "Some of these results are doubtful; see the notes after them.", "values": {"host_band_gap_eV": 1.41, "stable_charges": [1, 0], "transition_levels": [{"charges": "+1/0", "above_valence_band_eV": 1.4, "below_conduction_band_eV": 0.01, "kind": "shallow donor"}], "formation_energy_with_fermi_level_at_valence_band_top_eV": {"+1": -0.84, "0": 0.56}, "formation_energy_with_fermi_level_in_mid_gap_eV": -0.14, "growth_for_these_energies": {"favours_the_defect": "most", "chemical_potentials_from_elements_at_0_K_eV": {"Sn": 0.0, "In": -0.58}, "in_equilibrium_with": ["the phases into which the crystal would decompose, in its place", "solid GaP from the Materials Project", "solid SnP from our own calculations"]}}, "structure": {"cell": {"a": 11.661}, "sites": [["In", "4a", 0, 0, 0], ["In", "24g", 0.0004, 0.25, 0.25], ["Ga", "4b", 0.5, 0.5, 0.5], ["P", "16e", 0.3804, 0.3804, 0.3804], ["P", "16e", 0.875, 0.875, 0.875]], "relaxed_in": "r²SCAN+rVV10", "starting_structure": "an ordered model of a disordered alloy, made by putting other elements into a structure from the Materials Project or the Crystallography Open Database and relaxing it with the learned potential PET-OMat"}, "ground_state": {"method": "r²SCAN+rVV10", "program": "our DFT code", "energy_above_hull_meV_per_atom": 14, "magnetic_order": "none"}, "notes_on_the_results": {"notes": ["Aligned by the mean electrostatic potential, HSE06's valence-band top lies 0.23 eV below r²SCAN+rVV10's, and its conduction-band bottom 0.16 eV above r²SCAN+rVV10's, whose gap is 1.02 eV with the supercell's settings. Unless it is said below, a deep level stays put while those edges move, so its depth changes by that edge's shift.", "The level (+1/0) is shallow: no deeper state of its electron was found by a search that began in PBEsol, and a hydrogen-like model with a calculated band mass of 0.11 free-electron masses binds it by under 0.01 eV.", "At a charge of +1, it has 4 P at 2.50 Å, where In had 4 P at 2.52 Å.", "These energies put the crystal 14 meV per atom above its competing phases of other formulas, which is within the functional's error, so it is taken as level with them, which narrows the chemical potentials' range or fixes them.", "With the Fermi level at the valence-band top, the formation energy is 3.21 eV at a charge of −1. By these runs that charge is never stable, and in a larger cell the defect may not keep it.", "With the Fermi level less than 0.84 eV above the valence-band top its energy is below zero, so it would form until it had pushed the Fermi level back.", "The remaining notes are on the crystal's structure and ground state.", "At its size, the gap in r²SCAN+rVV10 is typically 20 to 40% too narrow, by our tests, and can be under half the real one."]}, "run_times": {"this_property": ["Our DFT code, r²SCAN single point, 2 runs (16 atoms): 5 s (3×3×3 k-mesh) and 8 s (5×5×5 k-mesh) on 4 vCPUs (AMD EPYC).", "Our DFT code, r²SCAN single point with band energies, 3 runs (16 atoms): from 6 s (3×3×3 k-mesh, bands at 2 k-points) to 12 s (3×3×3 k-mesh, bands at 22 k-points) on 4 vCPUs (AMD EPYC), summing to 28 s.", "Our DFT code, HSE06 single point (16 atoms, 4×4×4 k-mesh): 46 s on 16 vCPUs (AMD EPYC).", "Our DFT code, r²SCAN DFPT Γ-point phonons, permittivity and Born charges with their ground state (16 atoms, 4×4×4 k-mesh, 6×6×6 k-mesh for the density and further k-points of its own for the field's response): 83 s on 16 vCPUs (AMD EPYC).", "pydefect, finite-size charge corrections, 10 runs: 2 to 3 s each on 4 vCPUs (AMD EPYC), summing to 21 s.", "Its runs, timed or not, include those on the perfect crystal, and any on an element, but not those behind its hull of competing phases."]}}